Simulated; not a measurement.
{"material": "amorphous Hf₀.₈Al₀.₂O₁.₉ on monolayer WSe₂", "family": "amorphous insulators on monolayer channels", "design": {"channel": "WSe2", "host": "Hf", "guest": "Al", "share": 0.2, "nitrogen": 0}, "what": "one periodic stack of amorphous Hf₀.₈Al₀.₂O₁.₉ and monolayer WSe₂, with two interfaces", "formula": "Al8Hf32W12H8O80Se24", "method": "A stack is periodic, with one perfect trigonal prismatic sheet of 12 formula units between the two faces of a film of the insulator. The film was melted and quenched alone by the learned potential PET-MAD, with every mass set to 25 u, and four hydrogens on each face, which extra anions balance (two H₂O in an oxide). Restraints kept it within 21 Å, the anions apart, and each hydrogen on an anion near its face. That potential, with D3's dispersion, laid the sheet on the film and set the stack's height. Then r²SCAN+rVV10 relaxed its atoms for up to about eight steps at Γ, and r²SCAN at one other k-point lined up the sheet and the film's middle by the potentials at their atoms. The insulator's edges are medians over 6 cells of the glass alone, which PET-MAD quenched and r²SCAN relaxed. They are from PBE0 with 1/ε∞ of exact exchange, in one snapshot of PET-MAD's zero-point and 300 K vibrations. The sheet is cut from the 2H crystal, as r²SCAN+rVV10 relaxes that. Its edges are the free sheet's in HSE06, each moved as spin–orbit coupling moves r²SCAN's. The code is our DFT code, but for the crystal, the spin–orbit shifts and the glass's ε∞, which are VASP's.", "check_against_measurements": {"summary": "This method failed its check, against 20 barriers for holes by photoemission on MoS₂ and WS₂ of one or more layers. A change of insulator was 1.31 eV off (root mean square), where 0.5 was allowed and predicting no change gives 1.28. The values were 1.0 eV off, and the worst, one each of TiO₂ and ZnO, 2.5 eV. Three changes of channel on silica were 0.95 eV off, against 0.57. Six conduction edges by internal photoemission were from 0.4 eV too low to 1.4 eV too high. These figures are from before hydrogen was tethered to the anions in the melt. The channel's gap, which the barrier for electrons subtracts, is unchecked, as are the density, the permittivity and the bonds.", "properties": {}}, "caveats": ["The barriers rest on the dipoles of the film's faces, which the potential and the assumed amount of hydrogen set, and the standard errors leave that out. The potential feels no long-range field, and nothing keeps a film unpolarised. So a stack's barriers are for the film's middle, between faces whose own can differ by 2 eV. An insulator that is grown on a sheet may meet it quite differently, and its screening of the sheet's gap isn't included.", "A stack has a gap if r²SCAN gives it over 0.3 eV at its one k-point. The others are averaged in, and the mean is unsound if they are the majority.", "By our own rule, a cell is partly crystallised if its cations' strongest Bragg peak is over half a perfect crystal's. Glassy ones have 0.15 to 0.4 of it, and some lie between.", "The hybrid's gaps of these glasses can miss those of real films by about 2 eV either way. Silica's is 9.9 eV against a measured 8.9 (Afanas'ev and Stesmans, 2000).", "The quick quench leaves defects in some films, such as molecules of water, or silicon with under four anions."], "this_stack": {"electron_barrier_ev": 2.176, "hole_barrier_ev": 2.451, "r2scan_gap_at_one_k_point_ev": 2.296}, "mean_of_all_stacks": {"electron_barrier_ev": 1.504, "hole_barrier_ev": 3.123, "percent_with_a_gap": 100.0}, "partly_crystallised": false, "strongest_bragg_peak_of_the_cations": 0.224, "closest_pair_across_without_hydrogen": {"atoms": "Se–O", "angstrom": 3.21}, "hydrogens_on_no_anion": 0, "oxygens_with_two_or_more_hydrogens": 1, "quench_ps": 13.8, "structure_from_learned_potential": {"lattice_angstrom": [[11.424, 0.0, 0.0], [-5.712, 9.894, 0.0], [0.0, 0.0, 26.623]], "sites_fractional": [["W", 0.1767, 0.6772, 0.0636], ["Se", 0.8444, 0.3443, 0.0011], ["Se", 0.8434, 0.3438, 0.1264], ["W", 0.3428, 0.0106, 0.0631], ["Se", 0.0104, 0.6774, 0.0015], ["Se", 0.0106, 0.6769, 0.1263], ["W", 0.1771, 0.1773, 0.0639], ["Se", 0.8438, 0.8444, 0.0018], ["Se", 0.8436, 0.8434, 0.1271], ["W", 0.3447, 0.5105, 0.0635], ["Se", 0.0098, 0.1762, 0.0016], ["Se", 0.011, 0.1776, 0.1269], ["W", 0.5121, 0.8445, 0.0639], ["Se", 0.177, 0.5103, 0.0014], ["Se", 0.177, 0.5096, 0.1253], ["W", 0.5104, 0.3456, 0.0629], ["Se", 0.176, 0.0103, 0.0011], ["Se", 0.1778, 0.0109, 0.1263], ["W", 0.6772, 0.6774, 0.0641], ["Se", 0.3428, 0.3436, 0.0008], ["Se", 0.3444, 0.3442, 0.1261], ["W", 0.8443, 0.0107, 0.0647], ["Se", 0.5116, 0.6782, 0.0012], ["Se", 0.5102, 0.6772, 0.1264], ["W", 0.6789, 0.1777, 0.0635], ["Se", 0.3447, 0.8436, 0.0013], ["Se", 0.3446, 0.8452, 0.1253], ["W", 0.8436, 0.5105, 0.0638], ["Se", 0.5113, 0.1773, 0.0008], ["Se", 0.5105, 0.1786, 0.1238], ["W", 0.0102, 0.844, 0.0641], ["Se", 0.6782, 0.512, 0.001], ["Se", 0.6765, 0.51, 0.1261], ["W", 0.0095, 0.3428, 0.0639], ["Se", 0.6793, 0.0109, 0.0021], ["Se", 0.677, 0.0113, 0.1268], ["Hf", 0.0529, 0.2067, 0.5451], ["O", 0.772, 0.7932, 0.3576], ["O", 0.531, 0.2314, 0.8024], ["Hf", 0.7456, 0.581, 0.6849], ["Hf", 0.1041, 0.6581, 0.6663], ["O", 0.9653, 0.3154, 0.3995], ["Hf", 0.3629, 0.0148, 0.6297], ["Hf", 0.0611, 0.8916, 0.5804], ["O", 0.1185, 0.7538, 0.3493], ["O", 0.7342, 0.6599, 0.617], ["Hf", 0.325, 0.9018, 0.4982], ["O", 0.1166, 0.0662, 0.5343], ["Hf", 0.3669, 0.8755, 0.7426], ["O", 0.2764, 0.0681, 0.3119], ["O", 0.8878, 0.7771, 0.543], ["O", 0.8972, 0.4769, 0.5242], ["Hf", 0.8558, 0.3235, 0.4724], ["O", 0.7223, 0.1891, 0.7177], ["O", 0.6451, 0.6655, 0.4959], ["O", 0.1812, 0.2877, 0.4815], ["O", 0.2531, 0.6663, 0.2314], ["O", 0.0482, 0.1574, 0.2916], ["O", 0.5401, 0.3878, 0.6916], ["O", 0.5821, 0.7932, 0.411], ["O", 0.883, 0.6825, 0.4296], ["O", 0.5974, 0.9428, 0.8969], ["O", 0.9567, 0.7, 0.6968], ["O", 0.2891, 0.4128, 0.6593], ["O", 0.4535, 0.7297, 0.3118], ["O", 0.8119, 0.035, 0.3646], ["O", 0.0456, 0.8966, 0.2516], ["O", 0.2329, 0.9367, 0.753], ["O", 0.3709, 0.5584, 0.4634], ["O", 0.7172, 0.1029, 0.443], ["O", 0.0324, 0.6778, 0.5871], ["Al", 0.5934, 0.9195, 0.8328], ["Hf", 0.1846, 0.1582, 0.3493], ["O", 0.4446, 0.9034, 0.8089], ["O", 0.8641, 0.0071, 0.575], ["Hf", 0.5845, 0.259, 0.733], ["O", 0.5015, 0.6457, 0.5725], ["O", 0.7508, 0.0299, 0.8006], ["O", 0.5957, 0.5074, 0.3923], ["O", 0.3987, 0.1084, 0.4898], ["Hf", 0.2372, 0.1391, 0.466], ["O", 0.8316, 0.9016, 0.4464], ["O", 0.5687, 0.8726, 0.7284], ["Hf", 0.3774, 0.3102, 0.6442], ["Al", 0.9264, 0.0504, 0.6381], ["O", 0.8298, 0.2635, 0.3112], ["O", 0.7468, 0.1678, 0.621], ["Hf", 0.073, 0.7564, 0.4227], ["O", 0.6519, 0.8999, 0.5121], ["O", 0.7013, 0.6919, 0.727], ["O", 0.8113, 0.008, 0.6874], ["O", 0.0475, 0.2193, 0.6236], ["Hf", 0.453, 0.0582, 0.3008], ["Hf", 0.5249, 0.2593, 0.5374], ["O", 0.2602, 0.6147, 0.3905], ["Hf", 0.5443, 0.326, 0.409], ["O", 0.5527, 0.201, 0.3545], ["Hf", 0.1124, 0.5792, 0.5404], ["Hf", 0.8294, 0.3353, 0.6655], ["Hf", 0.7152, 0.69, 0.4223], ["O", 0.0225, 0.9468, 0.3371], ["O", 0.0276, 0.4397, 0.6656], ["O", 0.3386, 0.2136, 0.3973], ["Hf", 0.0151, 0.3097, 0.3239], ["O", 0.2941, 0.8674, 0.2857], ["Hf", 0.7214, 0.1712, 0.3706], ["O", 0.1745, 0.8595, 0.6513], ["O", 0.6373, 0.4611, 0.5377], ["O", 0.3155, 0.7244, 0.5301], ["Hf", 0.6526, 0.8616, 0.3253], ["O", 0.2686, 0.1154, 0.6648], ["Hf", 0.7132, 0.793, 0.5604], ["Al", 0.1539, 0.4154, 0.6311], ["O", 0.9522, 0.9336, 0.7513], ["Al", 0.9508, 0.9766, 0.2796], ["Hf", 0.1798, 0.4224, 0.4288], ["O", 0.0027, 0.9495, 0.6423], ["O", 0.5838, 0.0018, 0.3301], ["O", 0.2198, 0.6931, 0.7234], ["O", 0.6381, 0.7909, 0.8179], ["O", 0.7813, 0.9102, 0.268], ["O", 0.1944, 0.3387, 0.3627], ["O", 0.077, 0.0896, 0.4124], ["O", 0.2279, 0.6193, 0.6175], ["Hf", 0.7565, 0.8767, 0.7499], ["Hf", 0.8229, 0.5764, 0.5648], ["O", 0.1833, 0.9422, 0.4464], ["Hf", 0.6292, 0.0047, 0.6748], ["O", 0.4821, 0.9721, 0.5611], ["O", 0.2504, 0.948, 0.5646], ["O", 0.5241, 0.1435, 0.2388], ["Al", 0.7003, 0.9414, 0.4479], ["Al", 0.1494, 0.8903, 0.3063], ["O", 0.4905, 0.2083, 0.6093], ["O", 0.8883, 0.1961, 0.517], ["O", 0.7694, 0.4264, 0.7212], ["Hf", 0.6975, 0.0688, 0.5531], ["O", 0.1291, 0.7223, 0.4881], ["O", 0.4512, 0.3376, 0.4758], ["Hf", 0.0848, 0.9159, 0.7102], ["O", 0.1294, 0.411, 0.5639], ["O", 0.7952, 0.4644, 0.6271], ["O", 0.3821, 0.3437, 0.569], ["O", 0.3988, 0.8583, 0.4403], ["O", 0.1223, 0.4928, 0.2991], ["Al", 0.9111, 0.961, 0.3875], ["O", 0.6295, 0.8909, 0.6098], ["O", 0.4167, 0.8737, 0.6534], ["O", 0.7258, 0.3333, 0.4228], ["Hf", 0.2617, 0.6803, 0.3164], ["Hf", 0.4231, 0.7654, 0.5922], ["O", 0.068, 0.4648, 0.4742], ["Al", 0.4082, 0.713, 0.4286], ["Hf", 0.4663, 0.5017, 0.5175], ["O", 0.6794, 0.2277, 0.524], ["O", 0.4781, 0.0698, 0.7012], ["H", 0.3041, 0.7428, 0.2095], ["H", 0.5524, 0.1792, 0.2057], ["H", 0.0683, 0.8955, 0.2168], ["H", 0.2192, 0.5841, 0.2121], ["H", 0.5239, 0.9519, 0.9095], ["H", 0.468, 0.1475, 0.8183], ["H", 0.7644, 0.1103, 0.7835], ["H", 0.5771, 0.6955, 0.8186]]}, "structure_after_r2scan": {"lattice_angstrom": [[11.424, 0.0, 0.0], [-5.712, 9.894, 0.0], [0.0, 0.0, 26.623]], "sites_fractional": [["W", 0.2502, 0.642, 0.0653], ["Se", 0.918, 0.3087, 0.0022], ["Se", 0.9171, 0.3087, 0.1278], ["W", 0.4178, 0.9763, 0.0653], ["Se", 0.0845, 0.6423, 0.0022], ["Se", 0.083, 0.6422, 0.1275], ["W", 0.2512, 0.1422, 0.0655], ["Se", 0.9174, 0.809, 0.0026], ["Se", 0.918, 0.8088, 0.1275], ["W", 0.4182, 0.4757, 0.0654], ["Se", 0.0844, 0.1422, 0.0027], ["Se", 0.0843, 0.1422, 0.1282], ["W", 0.5859, 0.8094, 0.0652], ["Se", 0.2511, 0.4755, 0.0027], ["Se", 0.2508, 0.4751, 0.1278], ["W", 0.5844, 0.3086, 0.0652], ["Se", 0.2516, 0.9763, 0.0024], ["Se", 0.2511, 0.9755, 0.1282], ["W", 0.7505, 0.6415, 0.0652], ["Se", 0.4176, 0.3089, 0.0026], ["Se", 0.4182, 0.3088, 0.1282], ["W", 0.9173, 0.976, 0.0653], ["Se", 0.5844, 0.6422, 0.0024], ["Se", 0.5848, 0.6425, 0.1281], ["W", 0.7513, 0.1414, 0.0648], ["Se", 0.4176, 0.8086, 0.003], ["Se", 0.4187, 0.8095, 0.1276], ["W", 0.9174, 0.4755, 0.0649], ["Se", 0.5845, 0.1422, 0.0022], ["Se", 0.5856, 0.1423, 0.1276], ["W", 0.0851, 0.8094, 0.0649], ["Se", 0.7506, 0.4754, 0.0023], ["Se", 0.7509, 0.475, 0.1279], ["W", 0.0841, 0.3086, 0.0653], ["Se", 0.7515, 0.9752, 0.0019], ["Se", 0.7513, 0.976, 0.1283], ["Hf", 0.0269, 0.225, 0.5418], ["O", 0.7319, 0.7767, 0.3637], ["O", 0.5583, 0.2704, 0.8017], ["Hf", 0.7279, 0.5938, 0.6804], ["Hf", 0.0963, 0.6795, 0.6635], ["O", 0.9461, 0.3437, 0.4086], ["Hf", 0.3388, 0.0422, 0.6419], ["Hf", 0.0657, 0.9133, 0.5676], ["O", 0.0951, 0.7634, 0.355], ["O", 0.7056, 0.664, 0.6132], ["Hf", 0.3231, 0.9384, 0.5001], ["O", 0.0872, 0.0818, 0.5302], ["Hf", 0.3655, 0.8783, 0.7373], ["O", 0.2369, 0.0659, 0.3136], ["O", 0.8745, 0.7897, 0.5454], ["O", 0.8849, 0.5002, 0.5166], ["Hf", 0.8155, 0.3392, 0.4715], ["O", 0.7196, 0.2141, 0.7088], ["O", 0.6399, 0.6706, 0.499], ["O", 0.1388, 0.2978, 0.4776], ["O", 0.2345, 0.6474, 0.23], ["O", 0.0038, 0.1602, 0.2951], ["O", 0.5269, 0.4113, 0.6962], ["O", 0.5382, 0.8097, 0.4108], ["O", 0.8913, 0.6823, 0.4348], ["O", 0.5878, 0.9537, 0.8953], ["O", 0.9432, 0.7191, 0.6905], ["O", 0.2703, 0.4361, 0.6586], ["O", 0.4213, 0.7232, 0.3053], ["O", 0.764, 0.0199, 0.3762], ["O", 0.0069, 0.8975, 0.2538], ["O", 0.2209, 0.9333, 0.7247], ["O", 0.3467, 0.5664, 0.4655], ["O", 0.6743, 0.0957, 0.4508], ["O", 0.987, 0.6415, 0.5932], ["Al", 0.5772, 0.9243, 0.8315], ["Hf", 0.1474, 0.1633, 0.3486], ["O", 0.4273, 0.9051, 0.8066], ["O", 0.846, 0.0322, 0.5692], ["Hf", 0.5867, 0.2837, 0.7303], ["O", 0.4819, 0.6592, 0.5685], ["O", 0.7345, 0.0378, 0.7996], ["O", 0.5705, 0.4943, 0.4147], ["O", 0.4247, 0.1343, 0.4736], ["Hf", 0.194, 0.1429, 0.4629], ["O", 0.8051, 0.8905, 0.449], ["O", 0.5577, 0.8917, 0.7227], ["Hf", 0.3631, 0.3366, 0.6488], ["Al", 0.9118, 0.0687, 0.6322], ["O", 0.7847, 0.2524, 0.3216], ["O", 0.7354, 0.1813, 0.6138], ["Hf", 0.0882, 0.7543, 0.4302], ["O", 0.6304, 0.9, 0.5099], ["O", 0.6905, 0.7121, 0.7217], ["O", 0.7977, 0.0222, 0.6822], ["O", 0.0309, 0.2408, 0.6205], ["Hf", 0.4107, 0.0511, 0.302], ["Hf", 0.4819, 0.2514, 0.5426], ["O", 0.2504, 0.6192, 0.3844], ["Hf", 0.4947, 0.2975, 0.42], ["O", 0.496, 0.1766, 0.3608], ["Hf", 0.0995, 0.6087, 0.5401], ["Hf", 0.8155, 0.3547, 0.6551], ["Hf", 0.7204, 0.6804, 0.4282], ["O", 0.9849, 0.9475, 0.3379], ["O", 0.0137, 0.4635, 0.6607], ["O", 0.3025, 0.2284, 0.396], ["Hf", 0.9764, 0.3164, 0.3302], ["O", 0.2519, 0.8619, 0.2842], ["Hf", 0.6635, 0.1499, 0.3761], ["O", 0.1514, 0.8715, 0.6306], ["O", 0.61, 0.4516, 0.5302], ["O", 0.3053, 0.7474, 0.5249], ["Hf", 0.6075, 0.8467, 0.3305], ["O", 0.2419, 0.14, 0.6689], ["Hf", 0.6999, 0.8076, 0.5588], ["Al", 0.1371, 0.4356, 0.6271], ["O", 0.9413, 0.9527, 0.7465], ["Al", 0.9139, 0.9785, 0.2815], ["Hf", 0.1519, 0.443, 0.4291], ["O", 0.9871, 0.9662, 0.632], ["O", 0.5378, 0.9888, 0.3302], ["O", 0.2193, 0.6981, 0.7184], ["O", 0.6213, 0.799, 0.8119], ["O", 0.7433, 0.9095, 0.2751], ["O", 0.1546, 0.3439, 0.3651], ["O", 0.0391, 0.0922, 0.4114], ["O", 0.2186, 0.6437, 0.6131], ["Hf", 0.7438, 0.8945, 0.7449], ["Hf", 0.7953, 0.5821, 0.5608], ["O", 0.1662, 0.9556, 0.4485], ["Hf", 0.6196, 0.0276, 0.6681], ["O", 0.4741, 0.9871, 0.5536], ["O", 0.2837, 0.0482, 0.5617], ["O", 0.4939, 0.1528, 0.2414], ["Al", 0.6784, 0.9405, 0.4448], ["Al", 0.1098, 0.8886, 0.3094], ["O", 0.481, 0.2261, 0.619], ["O", 0.8716, 0.2249, 0.5117], ["O", 0.7675, 0.4494, 0.7146], ["Hf", 0.6817, 0.0821, 0.544], ["O", 0.1176, 0.7986, 0.5179], ["O", 0.3826, 0.3154, 0.485], ["Hf", 0.0558, 0.9287, 0.6986], ["O", 0.1061, 0.4325, 0.5593], ["O", 0.7442, 0.4591, 0.6212], ["O", 0.3811, 0.3689, 0.5756], ["O", 0.3126, 0.8372, 0.4368], ["O", 0.0756, 0.4953, 0.3014], ["Al", 0.8764, 0.951, 0.389], ["O", 0.6155, 0.9051, 0.6071], ["O", 0.4053, 0.9004, 0.6489], ["O", 0.6875, 0.3222, 0.4185], ["Hf", 0.2313, 0.6807, 0.3144], ["Hf", 0.4119, 0.7851, 0.587], ["O", 0.0921, 0.5764, 0.462], ["Al", 0.3712, 0.7182, 0.4322], ["Hf", 0.4549, 0.5115, 0.5159], ["O", 0.6577, 0.2477, 0.5253], ["O", 0.474, 0.0895, 0.705], ["H", 0.3212, 0.7078, 0.2146], ["H", 0.5878, 0.2193, 0.2377], ["H", 0.0091, 0.8734, 0.2192], ["H", 0.2128, 0.5564, 0.2214], ["H", 0.5054, 0.9391, 0.9104], ["H", 0.514, 0.1958, 0.8245], ["H", 0.7586, 0.1267, 0.788], ["H", 0.5636, 0.7028, 0.8116]]}, "definitions": "The barrier for holes is the channel's valence edge less the insulator's, and that for electrons is the insulator's conduction edge less the channel's. By our own rule, the glass's valence edge passes over one filled level for every 20 anions, which in oxides usually puts it 0.2 to 0.7 eV under the highest, and with nitrogen can put it further. Its conduction edge passes over up to as many empty levels that are spread over fewer than ten atoms.", "run_times": ["r²SCAN and HSE06 on the channel in our DFT code, 2 runs (3 to 12 atoms): 24 to 45 s each on 16 vCPUs (AMD EPYC, Intel Xeon).", "melt, quench and vibrations of the glass with PET-MAD, 6 runs (116 atoms): 1,861 to 2,797 s each on 4 vCPUs (AMD EPYC).", "r²SCAN relaxation of the glass in our DFT code, 6 runs (116 atoms): 190 to 754 s each on 16 vCPUs (AMD EPYC, Intel Xeon).", "levels of the glass in our DFT code, once with HSE06 and twice with dielectric-dependent PBE0, 6 runs (116 atoms): 586 to 992 s each on 16 vCPUs (AMD EPYC, Intel Xeon).", "melt and quench of the film with PET-MAD, 16 runs (128 atoms): 2,129 to 2,770 s each on 4 vCPUs (AMD EPYC).", "relaxation of the sheet on the film with PET-MAD and D3, 16 runs (164 atoms): 267 to 908 s each on 4 vCPUs (AMD EPYC, Intel Xeon).", "r²SCAN+rVV10 relaxation of the stack in our DFT code, 16 runs (164 atoms): 98 to 241 s each on 16 vCPUs (AMD EPYC, Intel Xeon)."]}